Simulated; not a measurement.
{"formula": "CaAlPaO5", "space_group": "C2/c", "property": "refractive index and optical absorption", "method": {"name": "r²SCAN by independent particles, moved to HSE06's gap, without excitons, local fields, phonons or spin–orbit coupling", "program": "dft", "known_error": "In our tests on 54 crystals with direct gaps over 1.2 eV, it missed the refractive index measured below the gap by 3% on average, while Abbe numbers were about a quarter too high, and absorption near the edge was often only half the measured."}, "notes": ["If p, d or f levels of Pa form a band edge, spin–orbit coupling mixes them, which can brighten a weak or forbidden transition, though not one that parity forbids, and can shrink the spread between polarisations. r²SCAN misplaces the f levels of Pa, so the transitions from or to them are unreliable.", "The onsets share the error of HSE06's gap. In our three tests on gaps that end in an empty f level, HSE06 without spin–orbit coupling lay 0 to 1.1 eV above the measured optical gap.", "Coordinates of k are in the reciprocal axes of the conventional cell.", "The remaining notes are on the crystal's structure and ground state.", "Few compounds of Pa have been made, so a missing competing phase is likelier than usual.", "Where empty 5f levels set the gap, that in r²SCAN can be far narrower than a hybrid functional's, and we haven't tested it against measurement.", "With spin–orbit coupling a gap in r²SCAN is usually too narrow, so it needn't be nearer the real one than the gap without."], "caution": "Some of these results are doubtful; see the notes after them.", "values": {"refractive_index_at_long_wavelengths": 1.82, "electronic_permittivity": 3.3, "refractive_index_at_589_nm": 1.84, "refractive_index_at_589_nm_by_polarisation": {"at 25° from a": 1.82, "along b": 1.84, "at 48° from c": 1.86}, "birefringence_at_long_wavelengths": 0.039, "birefringence_at_589_nm": 0.04, "abbe_number": 46, "onset_of_direct_absorption_at_1_per_μm_eV": 5.67, "onset_above_band_gap_eV": 0.23, "onset_of_direct_absorption_at_10_per_μm_eV": 6.12, "direct_absorption_at_589_nm_per_μm": 0, "efficiency_of_an_ideal_solar_cell_0.5_μm_thick_by_direct_absorption_percent": 0.0}, "structure": {"cell": {"a": 6.864, "b": 9.319, "c": 7.801, "beta": 112.34}, "sites": [["Ca", "4e", 0, 0.3449, 0.25], ["Al", "4e", 0, 0.6824, 0.25], ["Pa", "4a", 0, 0, 0], ["O", "4e", 0, 0.099, 0.25], ["O", "8f", 0.1237, 0.2034, 0.6404], ["O", "8f", 0.1711, 0.4394, 0.9115]], "relaxed_in": "r²SCAN", "starting_structure": "a calculated one from the Alexandria database"}, "ground_state": {"method": "r²SCAN", "program": "dft", "energy_above_hull_meV_per_atom": 106, "magnetic_order": "none"}, "notes_on_the_results": {"notes": ["Every transition is moved up by 1.61 eV, which makes the least direct gap 5.45 eV, as in HSE06. That is also its band gap.", "The transition across r²SCAN's least direct gap, at the zone-boundary point k = (0, 1, 0), is forbidden or nearly so: its Kane energy 2|p|²/m is under 0.01 eV. No transition at that point up to 3.0 eV higher has a mean Kane energy of 1 eV.", "Some polarisation reaches 1 per μm at 5.63 eV, and at 5.89 eV all of them do, a spread of 0.26 eV. The first polarisation lies at 8° from a and the last at 40° from a, 48° apart.", "Up to 12 eV, the mean ε₂, smoothed by 0.1 eV, has peaks of 2.5 at 7.4 eV, 4.1 at 9.5 eV and 4.2 at 10.4 eV.", "Spin–orbit coupling, which is left out, narrows the least direct gap by 0.26 eV, and may move the onsets by as much."]}, "run_times": {"this_property": ["HSE06 single point with band energies (16 atoms, 24 k-points, bands at 5 k-points): 1.7 min on 16 vCPUs (Intel Xeon).", "r²SCAN single point with independent-particle optics (16 atoms, 84 k-points, 140 bands, k·p interpolation between the k-points): 2.0 min on 4 vCPUs (Intel Xeon).", "r²SCAN single point with independent-particle optics (16 atoms, 84 k-points, 1 k-point for the optics, 63 empty bands): 45 s on 4 vCPUs (Intel Xeon).", "Together these used 39 vCPU-minutes."]}}